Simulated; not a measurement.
{"formula": "La3RhIr", "space_group": "C2/m", "property": "optical response and colour of a metal", "method": {"name": "r²SCAN", "program": "dft", "known_error": "In our tests on 21 metals, its reflectance near 633 nm missed the measured one by 4 percentage points in the median, but by 19 to 28 in copper, TiN and AuAl₂, and in an earlier test by 38 in VN."}, "notes": ["The spectrum is that of independent particles, without local fields or spin–orbit coupling. The free electrons' damping isn't calculated, but taken as 0.1 eV. The transitions between bands are smeared by 0.1 eV, and their lifetimes, which would smooth peaks and dips, are left out.", "A reflectance is a flat surface's at normal incidence, and the colour is that of its mirror reflection in daylight. They and ε are means over polarisations. The film is free-standing and has that mean ε, and the sunlight is AM1.5G. The sphere is far smaller than the wavelength, and a value for a range is a mean over photon energy. The dip is the lowest clear local minimum from 390 to 750 nm, and its place is only rough.", "r²SCAN misplaces the f levels of La, so the transitions from or to them are unreliable.", "The lowest plasmon is taken as the first energy at which ε₁ rises through zero with an ε₂ under 2, or under 5 if that zero is sharp. The strongest peak of energy loss can lie far higher. Over 8 eV ε₁ often grazes zero, so the plasmon can be many eV wide, and another zero could have counted. Its energy hasn't been tested against measurement."], "structure": {"cell": {"a": 14.938, "b": 4.294, "c": 9.748, "beta": 106.36}, "sites": [["La", "4i", 0.0337, 0, 0.3004], ["La", "4i", 0.3035, 0, 0.3673], ["La", "4i", 0.3557, 0, 0.9924], ["Rh", "4i", 0.338, 0, 0.6856], ["Ir", "4i", 0.1628, 0, 0.8148]], "relaxed_in": "r²SCAN", "starting_structure": "a calculated one from the Alexandria database"}, "values": {"unscreened_plasma_energy_of_free_electrons_eV": 2.51, "least_unscreened_plasma_energy_over_polarisations_eV": 2.16, "polarisation_of_plasmon_and_onset": "in the direction in which the crystal conducts best", "lowest_plasmon_eV": 11.2, "interband_onset_eV": null, "reflectance_percent": {"450 nm": 47, "550 nm": 44, "633 nm": 45, "650 nm": 45}, "permittivity_at_633_nm": {"ε1": 3.5, "ε2": 15}, "dip_in_reflectance": {"wavelength_nm": 540, "reflectance_percent": 44}, "interband_ε2": {"0.5 eV": 42, "0.75 eV": 36, "1 eV": 29, "1.25 eV": 22, "1.5 eV": 20, "2 eV": 15, "3 eV": 15, "5 eV": 8.0}, "colour_CIELAB": {"L*": 73, "a*": 1, "b*": -2, "C*": 3}, "sunlight_absorbed_by_an_opaque_piece_percent": 49, "daylight_through_a_10_nm_film_percent": 30, "width_of_hyperbolic_range_eV": 0.0, "absorption_of_a_small_sphere_in_water_um2_per_um3": {"400 to 700 nm": 14, "700 to 1350 nm": 6.5}, "mean_interband_ε2_from_800_to_2500_nm": 29}, "ground_state": {"method": "r²SCAN", "program": "dft", "energy_above_hull_meV_per_atom": 21, "magnetic_order": "none"}, "notes_on_the_results": {"notes": ["The free electrons' plasma energy is 2.51 eV (2.8 along b, 2.5 along a and 2.2 perpendicular to the ab plane). The plasmon is given for light polarised in the direction in which the crystal conducts best. That polarisation's ε₁ first rises through zero at 0.72 eV, but with an ε₂ of 36 that is too damped to count as a plasmon. The lowest zero that is sharp, or has little loss, is the plasmon at 11.20 eV.", "For light polarised in the direction in which the crystal conducts best, the ε₂ of the transitions between bands is already over 1 at 0.3 eV, the lowest energy that is looked at, so no onset is given. A clear window, in which it stays under 1 just above the plasmon, is looked for only where the plasmon lies under 5 eV.", "At 633 nm, by axis, ε is 1.5 + 21i at 29° from a, 4.1 + 14i at 45° from c and 4.9 + 11i along b. Depending on the polarisation, the reflectance runs from 38 to 53%, a contrast of 15 points.", "The absorption of a small sphere of it in water has no strong, clear peak between 0.5 and 5 eV, but rises to 67 μm² per μm³ by 5 eV. The sphere's plasmon needs ε₁ near −3.5 and a small ε₂.", "From 2.63 eV to 3.58 eV, ε₁ is negative for one polarisation and positive for another, and that is the widest of several such stretches. But to count as hyperbolic it has to be larger in size than ε₂ in both, and no such range is 0.05 eV wide. Within that stretch it comes nearest at 3.24 eV, where ε is −2.9 + 14i at 24° from a and 3.4 + 16i along b."]}, "run_times": {"this_property": ["r²SCAN single point with independent-particle optics (10 atoms, 225 k-points, 173 empty bands, k·p interpolation between the k-points): 19 min on 16 vCPUs (AMD EPYC)."]}}